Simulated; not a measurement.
{"formula": "C15H11FO", "space_group": "P-1", "property": "electric field gradients and quadrupole couplings", "method": {"name": "r²SCAN+rVV10", "program": "dft", "known_error": "In our tests on 74 crystals, 83 quadrupole couplings of various elements lay typically 10% from the measured ones, and within 25% four times in five, though small ones can be far off."}, "notes": ["The gradients are for atoms at rest. Vzz is the tensor's principal value of largest size. A coupling is the size of eQVzz/h, for the isotope's tabulated quadrupole moment Q (Stone, IAEA, INDC(NDS)-0833, 2021). A site's number counts its element's sites in the structure's order.", "Our tests had no ²H. Where water or a CH₃, NH₃ or NH₄ group turns, a measured coupling is an average, and can be far smaller.", "The remaining notes are on the crystal's structure and ground state.", "In a crystal of molecules, the gap in r²SCAN+rVV10 was typically 35 to 45% narrower than by G₀W₀ in our tests."], "structure": {"cell": {"a": 5.801, "b": 7.261, "c": 12.748, "alpha": 94.78, "beta": 94.83, "gamma": 94.04}, "sites": [["C", "2i", 0.0008, 0.1956, 0.4532], ["C", "2i", 0.0183, 0.9595, 0.8363], ["C", "2i", 0.0566, 0.115, 0.2654], ["C", "2i", 0.092, 0.8876, 0.6538], ["C", "2i", 0.0922, 0.6796, 0.3733], ["C", "2i", 0.1337, 0.5709, 0.1884], ["C", "2i", 0.1648, 0.7354, 0.4748], ["C", "2i", 0.2277, 0.596, 0.2943], ["C", "2i", 0.2431, 0.0406, 0.8545], ["C", "2i", 0.2548, 0.487, 0.1106], ["C", "2i", 0.3188, 0.9691, 0.6757], ["C", "2i", 0.3947, 0.0484, 0.7767], ["C", "2i", 0.4324, 0.5496, 0.7581], ["C", "2i", 0.4481, 0.5349, 0.3198], ["C", "2i", 0.4721, 0.4258, 0.1372], ["H", "2i", 0.0365, 0.382, 0.8317], ["H", "2i", 0.0876, 0.3014, 0.6524], ["H", "2i", 0.0936, 0.0445, 0.0999], ["H", "2i", 0.1796, 0.4662, 0.0294], ["H", "2i", 0.2312, 0.1791, 0.2834], ["H", "2i", 0.2642, 0.5991, 0.7375], ["H", "2i", 0.3441, 0.7297, 0.5055], ["H", "2i", 0.4361, 0.9743, 0.6139], ["H", "2i", 0.4348, 0.6431, 0.9229], ["H", "2i", 0.4327, 0.884, 0.2047], ["H", "2i", 0.4744, 0.4461, 0.5993], ["O", "2i", 0.2118, 0.2089, 0.4779], ["F", "2i", 0.317, 0.1173, 0.9529]], "relaxed_in": "r²SCAN+rVV10", "starting_structure": "a measured one from the Crystallography Open Database"}, "values": {"sites": {"C1": {"Vzz_1e21_V_per_m2": 4.49, "asymmetry": 0.2}, "C2": {"Vzz_1e21_V_per_m2": 2.28, "asymmetry": 0.28}, "C3": {"Vzz_1e21_V_per_m2": 3.53, "asymmetry": 0.11}, "C4": {"Vzz_1e21_V_per_m2": 2.26, "asymmetry": 0.25}, "C5": {"Vzz_1e21_V_per_m2": 4.07, "asymmetry": 0.32}, "C6": {"Vzz_1e21_V_per_m2": 3.0, "asymmetry": 0.2}, "C7": {"Vzz_1e21_V_per_m2": 2.39, "asymmetry": 0.46}, "C8": {"Vzz_1e21_V_per_m2": 2.73, "asymmetry": 0.26}, "C9": {"Vzz_1e21_V_per_m2": -4.68, "asymmetry": 0.71}, "C10": {"Vzz_1e21_V_per_m2": 2.92, "asymmetry": 0.18}, "C11": {"Vzz_1e21_V_per_m2": 3.41, "asymmetry": 0.09}, "C12": {"Vzz_1e21_V_per_m2": 2.31, "asymmetry": 0.23}, "C13": {"Vzz_1e21_V_per_m2": 3.16, "asymmetry": 0.06}, "C14": {"Vzz_1e21_V_per_m2": 3.24, "asymmetry": 0.1}, "C15": {"Vzz_1e21_V_per_m2": 3.23, "asymmetry": 0.11}, "H1": {"Vzz_1e21_V_per_m2": 2.86, "asymmetry": 0.07, "isotope": "2H", "quadrupole_coupling_size_MHz": 0.197, "highest_NQR_line_MHz": 0.151}, "H2": {"Vzz_1e21_V_per_m2": 2.75, "asymmetry": 0.04, "isotope": "2H", "quadrupole_coupling_size_MHz": 0.19, "highest_NQR_line_MHz": 0.144}, "H3": {"Vzz_1e21_V_per_m2": 2.86, "asymmetry": 0.07, "isotope": "2H", "quadrupole_coupling_size_MHz": 0.198, "highest_NQR_line_MHz": 0.151}, "H4": {"Vzz_1e21_V_per_m2": 2.92, "asymmetry": 0.06, "isotope": "2H", "quadrupole_coupling_size_MHz": 0.202, "highest_NQR_line_MHz": 0.154}, "H5": {"Vzz_1e21_V_per_m2": 2.83, "asymmetry": 0.04, "isotope": "2H", "quadrupole_coupling_size_MHz": 0.196, "highest_NQR_line_MHz": 0.149}, "H6": {"Vzz_1e21_V_per_m2": 2.87, "asymmetry": 0.05, "isotope": "2H", "quadrupole_coupling_size_MHz": 0.198, "highest_NQR_line_MHz": 0.151}, "H7": {"Vzz_1e21_V_per_m2": 2.79, "asymmetry": 0.08, "isotope": "2H", "quadrupole_coupling_size_MHz": 0.193, "highest_NQR_line_MHz": 0.149}, "H8": {"Vzz_1e21_V_per_m2": 2.8, "asymmetry": 0.07, "isotope": "2H", "quadrupole_coupling_size_MHz": 0.193, "highest_NQR_line_MHz": 0.148}, "H9": {"Vzz_1e21_V_per_m2": 2.88, "asymmetry": 0.05, "isotope": "2H", "quadrupole_coupling_size_MHz": 0.199, "highest_NQR_line_MHz": 0.152}, "H10": {"Vzz_1e21_V_per_m2": 2.87, "asymmetry": 0.06, "isotope": "2H", "quadrupole_coupling_size_MHz": 0.199, "highest_NQR_line_MHz": 0.152}, "H11": {"Vzz_1e21_V_per_m2": 2.82, "asymmetry": 0.08, "isotope": "2H", "quadrupole_coupling_size_MHz": 0.195, "highest_NQR_line_MHz": 0.15}, "O": {"Vzz_1e21_V_per_m2": -17.3, "asymmetry": 0.13, "Vzz_axis": "at 90° to its shortest bond (to C)", "isotope": "17O", "quadrupole_coupling_size_MHz": 10.7, "highest_NQR_line_MHz": 3.21}, "F": {"Vzz_1e21_V_per_m2": 27.0, "asymmetry": 0.19}}}, "ground_state": {"method": "r²SCAN+rVV10", "program": "dft", "energy_above_hull_meV_per_atom": 219, "magnetic_order": "none"}, "notes_on_the_results": {"notes": ["By Löwdin's projections, O's p orbital along the axis of Vzz holds 1.85 electrons, and the two across it 1.45 each on average. These counts move charge from anions to cations, so they compare only between sites with like neighbours, and to about 0.03 electron. In our tests such counts followed large changes of a gradient, but not always those of about 10%.", "The remaining notes are on the crystal's structure and ground state.", "Its volume ends 5% smaller than in the measured structure from which it began. The calculation leaves out thermal and zero-point expansion."]}, "run_times": {"this_property": ["r²SCAN+rVV10 single point with electric field gradients (56 atoms, 80 k-points): 28 s on 16 vCPUs (Intel Xeon).", "r²SCAN+rVV10 single point (56 atoms, 80 k-points): 18 s on 16 vCPUs (AMD EPYC).", "Together these used 12 vCPU-minutes."]}}